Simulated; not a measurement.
{"formula": "Na2MnGeS4", "space_group": "I-4", "property": "relaxed structure and formation energy", "method": {"name": "r²SCAN", "program": "dft", "known_error": "On compounds other than oxides and halides in our tests, it missed measured formation enthalpies by 0.06 eV per atom and volumes by 1.6% on average. Its competing phases and elements may have used any of our builds. Put on one zero, their energies agreed within 0.13 meV per atom in nine of ten, but about one magnetic run in fifty ended in another state."}, "notes": ["A learned potential took the relaxation's first steps, and DFT finished it. No distortion of lower symmetry was looked for, except any that an order of spins or orbitals brings, so the crystal may be unstable against one.", "The hull is built from a list of measured and predicted phases of these elements, in the same method. Most of those were relaxed by a learned potential and then loosely by DFT, which in a few left the potential's cell as it was.", "In our tests the cohesive energies of 22 transition metals missed by 0.4 eV per atom on average, and a compound carries its elements' errors in proportion.", "A label such as Na1 counts that element's sites, in the structure's order.", "Our list of phases has no other structure of this formula, so none was compared.", "Its gap is called direct or indirect in the zone of the magnetic cell, which is twice as large as the crystal's primitive cell and folds its bands.", "r²SCAN can choose the wrong magnetic order, or give one to a crystal that really has none."], "caution": "Some of these results are doubtful; see the notes after them.", "values": {"formation_energy_eV_per_atom": -1.017, "energy_above_hull_meV_per_atom": 14, "cohesive_energy_eV_per_atom": 3.65, "band_gap_eV": 2.1, "gap_is_direct": false, "least_direct_gap_eV": 2.16, "density_g_per_cm3": 2.66, "volume_Å3_per_atom": 23.56, "magnetic_order": "antiferromagnetic", "kind_of_order_is_decided_in_this_method": true, "net_moment_μB_per_formula_unit": 0.0, "dimensions_of_bonding": 3, "is_polar": false, "nearest_neighbours_Å": {"Ge–S": 2.22, "Mn–S": 2.4, "Na–S": 2.72}, "neighbours": {"Na1": "4 S at 2.72 Å [NaS₄, with angles of 100 and 131°]", "Na2": "4 S at 2.90 Å [NaS₄, with angles of 99 and 132°]", "Mn": "4 S at 2.40 Å [MnS₄ tetrahedron, angles 103 to 124°]", "Ge": "4 S at 2.22 Å [GeS₄ tetrahedron, angles 106 to 116°]", "S": "1 Ge at 2.22 Å, 1 Mn at 2.40 Å (Ge–S–Mn 117°) and 2 Na at 2.72 and 2.90 Å"}, "shortest_distances_of_other_pairs_Å": {"Na–Na": 3.94, "Na–Mn": 3.94, "Na–Ge": 3.94, "Mn–Ge": 3.94}, "lowest_mixture_of_other_formulas": [{"formula": "Na2GeS3", "space_group": "P2_1/c", "share_of_atoms": 0.75, "formation_energy_eV_per_atom": -1.001, "structure_is_from": "the Materials Project"}, {"formula": "MnS", "space_group": "F-43m", "share_of_atoms": 0.25, "formation_energy_eV_per_atom": -1.12, "structure_is_from": "the Materials Project"}], "energy_above_that_mixture_meV_per_atom": 14}, "structure": {"cell": {"a": 6.399, "c": 9.203}, "sites": [["Na", "2a", 0, 0, 0], ["Na", "2c", 0, 0.5, 0.25], ["Mn", "2b", 0, 0, 0.5], ["Ge", "2d", 0, 0.5, 0.75], ["S", "8g", 0.1876, 0.2723, 0.6225]], "relaxed_in": "r²SCAN", "before_relaxation": {"source": "a calculated one, made by putting other elements into a structure from the Materials Project or the Crystallography Open Database and relaxing it with the learned potential PET-OMat", "space_group": "C2", "cell": {"a": 8.892, "b": 9.649, "c": 6.33, "beta": 134.54}, "sites": [["Na", "2a", 0, 0, 0], ["Na", "2b", 0, 0.7493, 0.5], ["Mn", "2a", 0, 0.5042, 0], ["Ge", "2b", 0, 0.2547, 0.5], ["S", "4c", 0.1868, 0.3822, 0.453], ["S", "4c", 0.231, 0.1288, 0.9169]]}}, "notes_on_the_results": {"notes": ["The crystal's relaxation began in space group C2 with 8 atoms in the primitive cell, and ended within 0.03 Å of the higher symmetry of space group I-4.", "Through its 4 S, each Na shares corners with 4 Na (Na–S–Na 89°), 4 Mn and 4 Ge. Through its 4 S, Mn shares corners with 8 Na and 4 Ge. Through its 4 S, Ge shares corners with 8 Na and 4 Mn.", "The formation energy is relative to bcc Na, antiferromagnetic δ-Mn (lower in r²SCAN than its usual form), diamond Ge and orthorhombic S₈.", "The MnS in the mixture lies 45 meV per atom below its usual form, which is in space group Fm-3m (COD 9008675).", "Without a U, the gap in r²SCAN of a compound with moments on an open d shell can be several times too narrow."]}, "run_times": {"relaxation_and_ground_state": ["r²SCAN single point, 7 runs (spin-polarised): from 5 s (8 atoms, 48 k-points, light settings) to 21 s (16 atoms, 18 k-points, light settings) on 4 vCPUs, summing to 82 s.", "r²SCAN single point (16 atoms, 24 k-points, spin-polarised, light settings): 11 s on 16 vCPUs (Intel Xeon).", "r²SCAN relaxation, 3 runs (spin-polarised): from 19 s (16 atoms, 96 k-points, 2 steps) to 22 s (8 atoms, 48 k-points, 9 steps) on 16 vCPUs, summing to 62 s.", "r²SCAN relaxation (16 atoms, 24 k-points, spin-polarised, 7 steps): 30 s on 4 vCPUs (AMD EPYC 9R45).", "r²SCAN single point with band energies (16 atoms, 96 k-points, bands at 89 k-points, spin-polarised): 4 s on one H100 GPU.", "r²SCAN single point with band energies (16 atoms, 96 k-points, bands at 10 k-points, spin-polarised): 57 s on 4 vCPUs (Intel Xeon 6975P-C).", "Together these used 31 vCPU-minutes and 4 s of an H100."]}}